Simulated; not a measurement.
{"material": "AlN with Gd on 16.7% of the cation sites, as a (0001) film at -3% biaxial strain", "series": ["AlN with 8 X on cation sites, in a cell of 48 formula units, as a film at -3% strain: the element X changes", "AlN with n Gd on cation sites, in a cell of 48 formula units, as a film at -3% strain: the number n changes", "AlN with 8 Gd on cation sites, in a cell of 48 formula units, as a film: the strain changes"], "method": "Plane-wave PAW DFT in our DFT code, with static nuclei, in a neutral periodic cell of 48 formula units, Al40Gd8N48. Structures were searched with the learned potential PET-MAD, which also proposed the steps, and relaxed on r²SCAN+rVV10's forces at the k-point (¼, ¼, ¼). Values in r²SCAN, PBEsol and LDA are each relaxed again in that functional, on its own lattice, and HSE06's are single points on the r²SCAN+rVV10 structures. Energies, gaps and charges are taken on four k-points that include Γ, after a search for lower electronic states, which also tries spin in the main method, and in the others if the gap is narrow. A gap is between the last filled and the first empty level there, a defect's included. The smooth cutoff is centred at 570 eV, or 510 eV in HSE06. The film is a bulk cell with no surfaces, whose plane is held at this strain from the same composition's stress-free wurtzite phase (positive is tensile). Its height is free. The cations are in one fixed quasi-random arrangement. The 4f shell of Gd is held in the core. Coordinations are Hoppe's effective ones, with their weighted bond lengths. The dopants' and vacancies' sites aren't searched again in the reversed state, so it can differ in energy. Uniform reversal is a climbing elastic band on which the columns of atoms along c are held in step. The atoms are otherwise free. A barrier is its top over the starting state. That top wasn't tested for a second unstable direction, so a lower way may lie beside it. The polarisation is half the charge that a reversal moves along c, by Berry phases. Those phases, and the images' and the reversed state's energies, are at (¼, ¼, ¼). The steepest slope is the field along c at which the band's own path would run downhill throughout. Nothing is relaxed in a field, so it only estimates the intrinsic coercive field. Real films switch by nuclei and moving walls, at lower fields. The free path holds no atoms, and its barrier depends on the cell's size. It was searched with PET-MAD, on which its way between the saddles rests. The other methods have only the saddle that is highest in the main one.", "known_errors": ["The checks against measurements give mean differences, for r²SCAN+rVV10 unless another method is named. Our marks were set beforehand. A value's is in brackets, and changes between compositions or stresses have to be within 50% of their size, with 80% going the right way.", "The polarisation, against the remanent one of AlScN, AlBN, AlYN, AlGdN, GaScN and ZnMgO films: 7% off on 15 values (mark 10%); the changes are 37% off; 6 of 6 go the right way. This met our marks.", "The steepest slope of a uniform reversal's energy against its polarisation, in stress-free cells, against alloy films' coercive fields: 4.0 times as large on 9 values (mark 50%). This missed our marks. In clamped AlScN it's 6 times. Films switch by nuclei and moving walls.", "That slope's relative changes, against those of coercive fields: the changes are 39% off; 12 of 14 go the right way. This met our marks.", "Barriers have no measured values. Other dopants weren't checked, nor the effects of vacancies.", "VASP's r²SCAN+rVV10 differs by 1% on 6 barriers (of 228 meV per formula unit on average).", "In undoped crystals, on 24 barriers (of 409 meV per formula unit on average), the differences from the RPA are 3% for r²SCAN+rVV10, 4% for r²SCAN, 8% for PBEsol, 4% for LDA and 2% for HSE06.", "The free path is searched twice, the second time harder, and the lower sound one is kept. ", "Our DFT code warns that the Berry phases' mesh is coarse, but 2×2×4 k-points changed 7 polarisations by 0.2% at most.", "Another quasi-random arrangement of the dopants changed 12 uniform barriers by 4% on average, and 19 meV per formula unit at most."], "starting_state": {"r²SCAN+rVV10": {"a_A": 3.131, "c_A": 5.22, "c_over_a": 1.667, "mean_u": 0.3751, "least_and_most_buckling_of_a_column_A": [0.27, 0.79], "volume_per_cation_site_A3": 22.15, "by_element": {"Al": {"coordination": 4.0, "bond_A": 1.883, "bader_charge_e": 2.49}, "Gd": {"coordination": 4.0, "bond_A": 2.21, "bader_charge_e": 1.85}, "N": {"coordination": 3.6, "bond_A": 1.898, "bader_charge_e": -2.39}}, "mean_stress_in_the_plane_GPa": -11.9}, "gap_eV": {"r²SCAN+rVV10": 3.79, "HSE06": 4.52}}, "uniform_reversal": {"by the layered hexagonal structure": {"motion": "Each buckled layer flattens, and buckles the other way.", "barrier_meV_per_formula_unit": {"r²SCAN+rVV10": 576.0, "r²SCAN": 564.4, "PBEsol": 549.0, "LDA": 568.7, "HSE06": 566.5}, "polarisation_uC_per_cm2": {"r²SCAN+rVV10": 136.6, "r²SCAN": 136.0, "PBEsol": 135.9, "LDA": 138.3}, "steepest_slope_as_a_field_there_and_back_MV_per_cm": {"PBEsol": [61.5, 58.1]}, "reversed_state's_energy_meV_per_formula_unit": {"r²SCAN+rVV10": 9.7, "r²SCAN": 9.4, "PBEsol": 8.5, "LDA": 9.0}, "no_field": "In r²SCAN+rVV10, r²SCAN and LDA the band takes another way, or is too irregular for one.", "r²SCAN+rVV10": {"anions'_mean_travel_against_the_cations_A": 1.305, "effective_charge_of_an_anion_over_that_travel_e": -2.89, "images": {"charge_switched_uC_per_cm2": [0.0, 0.8, 5.4, 24.7, 54.1, 88.1, 121.3, 164.4, 208.6, 244.1, 266.4, 272.4, 273.2], "energy_meV_per_formula_unit": [0.0, 10.2, 56.7, 209.7, 415.4, 548.3, 576.2, 567.1, 457.0, 239.6, 74.3, 19.6, 9.7], "largest_force_left_eV_per_A": 0.06}}, "top": {"r²SCAN+rVV10": {"a_A": 3.131, "c_A": 5.469, "c_over_a": 1.747, "mean_u": 0.4853, "least_and_most_buckling_of_a_column_A": [0.01, 0.1], "volume_per_cation_site_A3": 23.21, "by_element": {"Al": {"coordination": 3.4, "bond_A": 1.824, "bader_charge_e": 2.48}, "Gd": {"coordination": 3.8, "bond_A": 2.226, "bader_charge_e": 1.88}, "N": {"coordination": 3.0, "bond_A": 1.832, "bader_charge_e": -2.38}}, "mean_stress_in_the_plane_GPa": -17.6}, "gap_eV": {"r²SCAN+rVV10": 2.17, "HSE06": 2.81}}}}, "lowest_free_path_found": {"search": "PET-MAD relaxed 10 paths, towards 1 reversed state. The one that was kept, by its r²SCAN+rVV10 top, began as the route by the layered hexagonal structure, taken by single columns. It has 20 high summits in PET-MAD, of which r²SCAN+rVV10 refined 2.", "barrier_meV_per_formula_unit": {"r²SCAN+rVV10": 64.1, "r²SCAN": 59.4, "PBEsol": 64.2, "LDA": 67.8, "HSE06": 58.7}, "r²SCAN+rVV10": {"barrier_eV_per_cell": 3.08, "barrier_over_the_lowest_uniform_one": 0.11, "columns_at_the_top": {"under a fifth of the way": 4, "on their way": 1, "over four fifths of the way": 19}}, "top": {"r²SCAN+rVV10": {"a_A": 3.131, "c_A": 5.351, "c_over_a": 1.709, "mean_u": 0.5795, "least_and_most_buckling_of_a_column_A": [-0.87, 0.82], "volume_per_cation_site_A3": 22.71, "by_element": {"Al": {"coordination": 3.9, "bond_A": 1.877, "bader_charge_e": 2.49}, "Gd": {"coordination": 4.0, "bond_A": 2.22, "bader_charge_e": 1.86}, "N": {"coordination": 3.5, "bond_A": 1.892, "bader_charge_e": -2.39}}, "mean_stress_in_the_plane_GPa": -10.9}, "gap_eV": {"r²SCAN+rVV10": 3.15, "HSE06": 3.9}}}, "changes": {"from": "AlN with Gd on 16.7% of the cation sites, as a (0001) film at 0% biaxial strain", "the barrier to uniform reversal by the layered hexagonal structure, in meV per formula unit": {"r²SCAN+rVV10": 146.2, "r²SCAN": 134.4, "PBEsol": 161.9, "LDA": 169.5, "HSE06": 141.6, "methods_agree_on_the_sign": "yes"}, "the barrier on the lowest free path found, in meV per formula unit": {"r²SCAN+rVV10": -0.2, "r²SCAN": -0.9, "PBEsol": 1.1, "LDA": 1.5, "HSE06": -1.4, "methods_agree_on_the_sign": "too close to tell"}, "the polarisation that reverses by the layered hexagonal structure, in μC/cm²": {"r²SCAN+rVV10": 15.3, "r²SCAN": 14.9, "PBEsol": 15.7, "LDA": 16.3, "methods_agree_on_the_sign": "yes"}}, "r²SCAN+rVV10_structure_at_the_top_by_the_layered_hexagonal_structure": {"cell_A": [[9.392, 0.0, 0.0], [0.0, 10.845, 0.0], [0.0, 0.0, 10.938]], "fractional_positions": {"Al": "0.9875 0.0026 0.9194; 0.1616 0.2394 0.9207; 0.9984 0.1723 0.2471; 0.1727 0.4125 0.1413; 0.0034 0.9897 0.5297; 0.1474 0.2560 0.5266; 0.9858 0.1657 0.7188; 0.1710 0.4161 0.7632; 0.9942 0.4928 0.9197; 0.1640 0.7561 0.9503; 0.0083 0.6864 0.1758; 0.1459 0.9435 0.1642; 0.0081 0.4971 0.5420; 0.1511 0.7364 0.4466; 0.9905 0.6687 0.7564; 0.1659 0.9246 0.7574; 0.3383 0.0072 0.9524; 0.5097 0.2455 0.9414; 0.3247 0.1804 0.2192; 0.5312 0.3913 0.1933; 0.4975 0.2560 0.5205; 0.3304 0.1599 0.7224; 0.3490 0.4978 0.9782; 0.4952 0.7530 0.9479; 0.4849 0.9368 0.2275; 0.5022 0.7394 0.4611; 0.5047 0.9174 0.7328; 0.8353 0.2499 0.9854; 0.6647 0.1686 0.3034; 0.6606 0.9849 0.4768; 0.8346 0.2478 0.5099; 0.6672 0.1536 0.6899; 0.8295 0.4146 0.7066; 0.6816 0.4948 0.9781; 0.8331 0.7443 0.9592; 0.8507 0.9206 0.2881; 0.6645 0.5030 0.4870; 0.8400 0.7376 0.4997; 0.6792 0.6736 0.7402; 0.8262 0.9099 0.6850", "Gd": "0.3259 0.0022 0.4742; 0.5020 0.4321 0.7330; 0.3203 0.6776 0.1919; 0.3054 0.4492 0.3840; 0.3204 0.6907 0.6708; 0.6696 0.9847 0.0353; 0.8915 0.4437 0.2971; 0.6653 0.6775 0.2067", "N": "0.9848 0.0135 0.2147; 0.1558 0.2580 0.2007; 0.9982 0.1537 0.5237; 0.0979 0.3918 0.4465; 0.9928 0.9949 0.7186; 0.1607 0.2487 0.7310; 0.9888 0.1677 0.9274; 0.1720 0.4121 0.9430; 0.0801 0.5386 0.2109; 0.1440 0.7858 0.1222; 0.0006 0.6473 0.4801; 0.1387 0.8942 0.4699; 0.0011 0.4945 0.7349; 0.1419 0.7638 0.7580; 0.9926 0.6582 0.9365; 0.1662 0.9382 0.9367; 0.3153 0.0135 0.2177; 0.5014 0.2360 0.2410; 0.3206 0.2055 0.4908; 0.5148 0.4131 0.4711; 0.3264 0.9949 0.6983; 0.5006 0.2320 0.7021; 0.3370 0.1714 0.9341; 0.5088 0.4121 0.9396; 0.3586 0.4667 0.1639; 0.4966 0.8055 0.1367; 0.3306 0.6738 0.4102; 0.5123 0.8885 0.5235; 0.2974 0.5003 0.6864; 0.5170 0.7482 0.7543; 0.3298 0.6600 0.9507; 0.4911 0.9217 0.9203; 0.6600 0.9924 0.2879; 0.8354 0.2448 0.2866; 0.6580 0.1588 0.4881; 0.8270 0.4241 0.5216; 0.6722 0.9953 0.7129; 0.8220 0.2494 0.6919; 0.6690 0.1769 0.9883; 0.8479 0.4097 0.9710; 0.6871 0.4799 0.1789; 0.8667 0.7577 0.2561; 0.6703 0.6627 0.4524; 0.8360 0.9112 0.4914; 0.7048 0.5177 0.7681; 0.8378 0.7444 0.6858; 0.6685 0.6677 0.9825; 0.8541 0.9020 0.9654"}}, "run_times": ["one route's r²SCAN+rVV10 relaxations and elastic bands in our DFT code, with starts and steps from PET-MAD (96 atoms): 3,692 s on 8 vCPUs (Intel Xeon).", "a search for paths with PET-MAD, and its r²SCAN+rVV10 saddles in our DFT code, 2 runs (96 atoms): 2,610 to 4,147 s each on 16 vCPUs (AMD EPYC, Intel Xeon).", "r²SCAN+rVV10 single points in our DFT code, with a search for lower electronic states and Bader charges (96 atoms): 1,147 s on 8 vCPUs (Intel Xeon).", "the phases, bands and saddle relaxed again in r²SCAN, in our DFT code, with steps from PET-MAD (96 atoms): 1,406 s on 8 vCPUs (Intel Xeon).", "r²SCAN single points in our DFT code, with a search for lower electronic states (96 atoms): 695 s on 8 vCPUs (Intel Xeon).", "the phases, bands and saddle relaxed again in PBEsol, in our DFT code, with steps from PET-MAD (96 atoms): 1,110 s on 8 vCPUs (Intel Xeon).", "PBEsol single points in our DFT code, with a search for lower electronic states (96 atoms): 334 s on 8 vCPUs (Intel Xeon).", "the phases, bands and saddle relaxed again in LDA, in our DFT code, with steps from PET-MAD (96 atoms): 516 s on 8 vCPUs (Intel Xeon).", "LDA single points in our DFT code, with a search for lower electronic states (96 atoms): 191 s on 8 vCPUs (Intel Xeon).", "HSE06 single points in our DFT code, with a search for lower electronic states (96 atoms): 852 s on 16 vCPUs (Intel Xeon).", "r²SCAN+rVV10 single points in our DFT code, with a search for lower electronic states and Berry phases (96 atoms): 1,079 s on 8 vCPUs (Intel Xeon).", "r²SCAN single points in our DFT code, with a search for lower electronic states and Berry phases (96 atoms): 476 s on 8 vCPUs (Intel Xeon).", "PBEsol single points in our DFT code, with a search for lower electronic states and Berry phases (96 atoms): 403 s on 8 vCPUs (Intel Xeon).", "LDA single points in our DFT code, with a search for lower electronic states and Berry phases (96 atoms): 322 s on 8 vCPUs (Intel Xeon)."]}